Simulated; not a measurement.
{"formula": "C8H8CaO8", "space_group": "P-1", "property": "band gap", "method": {"name": "HSE06, without phonons or spin–orbit coupling, but for the values that name the coupling", "program": "dft", "known_error": "In our tests on 150 semiconductors to which it gave 1 to 4 eV, HSE06 missed the measured gap by 0.3 eV on average, and was up to about 1 eV too narrow in ionic ones."}, "notes": ["Coordinates of k are in the reciprocal axes of the conventional cell."], "caution": "The crystal's structure or ground state is in some doubt; see the notes after the results.", "values": {"band_gap_eV": 3.17, "gap_type": "direct", "valence_top_at": "zone-boundary point k = (0.5, 0, 0)", "conduction_bottom_at": "zone-boundary point k = (0.5, 0, 0)", "least_direct_gap_eV": 3.17, "band_gap_with_spin_orbit_eV": 3.17}, "structure": {"cell": {"a": 5.98, "b": 7.472, "c": 10.867, "alpha": 106.15, "beta": 94.31, "gamma": 93.13}, "sites": [["Ca", "2i", 0.1425, 0.0713, 0.1711], ["H", "2i", 0.1523, 0.249, 0.7628], ["H", "2i", 0.143, 0.4688, 0.2106], ["H", "2i", 0.1647, 0.6555, 0.0779], ["H", "2i", 0.1781, 0.822, 0.5977], ["H", "2i", 0.2935, 0.1062, 0.8162], ["H", "2i", 0.2647, 0.8884, 0.3832], ["H", "2i", 0.3512, 0.2512, 0.5887], ["H", "2i", 0.4689, 0.0035, 0.3592], ["C", "2i", 0.1236, 0.5614, 0.6544], ["C", "2i", 0.314, 0.5886, 0.0446], ["C", "2i", 0.3162, 0.5285, 0.5742], ["C", "2i", 0.3549, 0.8194, 0.9204], ["C", "2i", 0.3772, 0.4386, 0.0875], ["C", "2i", 0.4007, 0.6686, 0.5222], ["C", "2i", 0.4169, 0.3604, 0.5504], ["C", "2i", 0.4338, 0.654, 0.9584], ["O", "2i", 0.0352, 0.7167, 0.6676], ["O", "2i", 0.0554, 0.4405, 0.7067], ["O", "2i", 0.1444, 0.1333, 0.7879], ["O", "2i", 0.1692, 0.8778, 0.9599], ["O", "2i", 0.2581, 0.3813, 0.1722], ["O", "2i", 0.307, 0.8357, 0.5438], ["O", "2i", 0.3261, 0.9366, 0.3174], ["O", "2i", 0.4685, 0.8962, 0.8539]], "relaxed_in": "r²SCAN+rVV10", "starting_structure": "a measured one from the Crystallography Open Database"}, "ground_state": {"method": "r²SCAN+rVV10", "program": "dft", "energy_above_hull_meV_per_atom": 122, "band_gap_eV": 2.37, "magnetic_order": "none"}, "notes_on_the_results": {"notes": ["The valence bands are as high at Γ, to within 0.01 eV.", "Spin–orbit coupling doesn't change the gap in r²SCAN on this structure, and so is taken not to change HSE06's.", "The remaining notes are on the crystal's structure and ground state.", "Its volume ends 6% smaller than in the measured structure from which it began."]}, "run_times": {"this_property": ["HSE06 single point with band energies (50 atoms, 24 k-points, bands at 5 k-points): 31 s on 32 vCPUs (AMD EPYC).", "r²SCAN single point, 2 runs (50 atoms): 8 s (24 k-points) and 20 s (90 k-points) on 16 vCPUs (AMD EPYC).", "r²SCAN single point with band energies, 3 runs (50 atoms, 24 k-points): from 12 s (bands at 30 k-points) to 28 s (bands at 114 k-points) on 16 vCPUs (AMD EPYC), summing to 58 s.", "r²SCAN+SOC single point with band energies (50 atoms, 24 k-points, with a search for the band edges over many further k-points): 27 s on 16 vCPUs (AMD EPYC).", "Together these used 47 vCPU-minutes.", "Of these, the runs added for a study of the band edges with spin–orbit coupling (methods run: r²SCAN, r²SCAN+SOC) used 30 vCPU-minutes.", "A calculation may also rest on runs that weren't added for it."]}}